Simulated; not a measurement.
{"formula": "KHf2(AsO4)3", "space_group": "R-3c", "property": "elastic stiffness", "method": {"name": "r²SCAN, from the stresses under strains of about 1% with the atoms relaxed, at 0 K", "program": "dft", "known_error": "In our tests of r²SCAN on semiconductors and insulators without moments, the bulk modulus was typically 6% from the measured one (167 crystals), and the shear modulus 4%, mostly too high (57)."}, "notes": ["The constants are the independent ones, in Voigt's notation, with x along a and y in the plane of a and b.", "The first three moduli are a polycrystal's, as Hill's means of Reuss's and Voigt's bounds, and they give the sound speeds and the Debye temperature. The hydrostatic bulk modulus is a single crystal's, in the limit of zero pressure. The minimum conductivity is Cahill's estimate of what vibrations alone would carry in the same solid fully disordered, at high temperature, and isn't the crystal's.", "An elastically stable crystal can still have unstable vibrations.", "The values leave out spin–orbit coupling.", "The remaining notes are on the crystal's structure and ground state.", "The gap in r²SCAN is typically 20 to 30% too narrow, by our tests."], "structure": {"cell": {"a": 9.08, "c": 24.404}, "sites": [["K", "6b", 0, 0, 0], ["Hf", "12c", 0, 0, 0.1473], ["As", "18e", 0.2846, 0, 0.25], ["O", "36f", 0.0282, 0.1906, 0.9058], ["O", "36f", 0.0438, 0.2048, 0.1945]], "relaxed_in": "r²SCAN", "starting_structure": "a calculated one from the Materials Cloud three-dimensional crystals database, as copied in the data set Massive Atomic Diversity"}, "values": {"bulk_modulus_GPa": 106, "shear_modulus_GPa": 41.2, "young_modulus_GPa": 109, "poisson_ratio": 0.33, "elastically_stable": true, "elastic_constants_GPa": {"C11": 159, "C12": 84.1, "C13": 83.5, "C33": 139, "C44": 57.5, "C14": -14.8}, "density_g_per_cm3": 4.65, "hydrostatic_bulk_modulus_GPa": 106, "bulk_modulus_bounds_GPa": [106, 106], "shear_modulus_bounds_GPa": [38.2, 44.1], "universal_anisotropy_index": 0.78, "bulk_over_shear_modulus": 2.58, "young_moduli_along_x_y_z_GPa": [91.1, 91.1, 81.5], "linear_compressibilities_along_x_y_z_per_TPa": [2.8, 2.8, 3.83], "longitudinal_sound_speed_km_per_s": 5.89, "transverse_sound_speed_km_per_s": 2.98, "mean_sound_speed_km_per_s": 3.34, "debye_temperature_K": 393, "minimum_lattice_thermal_conductivity_W_per_m_K": 1.0}, "ground_state": {"method": "r²SCAN", "program": "dft", "energy_above_hull_meV_per_atom": 0, "magnetic_order": "none"}, "run_times": {"this_property": ["r²SCAN relaxation in a fixed cell for the elastic constants, 5 runs (36 atoms, 50 k-points): from 24 s (5 steps) to 60 s (7 steps) on 16 vCPUs (AMD EPYC), summing to 4.1 min."]}}